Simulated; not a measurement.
{"formula": "Cr4InGeN2", "space_group": "P-6m2", "property": "plasma frequency and Fermi velocity", "method": {"name": "r²SCAN", "program": "The DFT code and BoltzTraP2 26.3.1", "known_error": "In our tests on 28 metals, its plasma frequencies missed the measured ones by 13% in the median and were mostly too high, most of all in the magnets Fe and FeSn, at 1.7 and 2.6 times the measured."}, "notes": ["BoltzTraP2 interpolated the bands from 680 irreducible k-points. The sums over the Fermi surface are at 300 K, without spin–orbit coupling. The plasma frequency is Drude's, unscreened. All electrons are taken to have one mean free path λ, which isn't calculated. Correlations that make electrons heavier are left out.", "These are the figures of the magnetic order that is given, and can change much with that order.", "The remaining notes are on the crystal's structure and ground state.", "r²SCAN can give a metal moments that are too large, or that the real one lacks, and can choose the wrong order.", "r²SCAN's large moments on Cr made several metals' volumes over 5% too large in our tests.", "r²SCAN puts the magnetic metals Cr, Fe and Co too low in energy beside many of their compounds, so this crystal's energy above the hull may be too high."], "structure": {"cell": {"a": 3.044, "c": 12.713}, "sites": [["Cr", "2g", 0, 0, 0.3467], ["Cr", "2h", "1/3", "2/3", 0.1853], ["In", "1a", 0, 0, 0], ["Ge", "1d", "1/3", "2/3", 0.5], ["N", "2i", "2/3", "1/3", 0.2555]], "relaxed_in": "r²SCAN", "starting_structure": "a calculated one from the Open Quantum Materials Database"}, "values": {"plasma_frequency_eV": 2.58, "rms_fermi_velocity_1e5_m_per_s": 2.81, "resistivity_times_mean_free_path_1e-16_ohm_m2": 25.2, "lowest_plasma_frequency_eV": 0.91, "highest_plasma_frequency_eV": 3.09, "resistivity_times_mean_free_path_along_best_axis_1e-16_ohm_m2": 18.0, "resistivity_times_mean_free_path_along_worst_axis_1e-16_ohm_m2": 128}, "ground_state": {"method": "r²SCAN", "program": "dft", "energy_above_hull_meV_per_atom": 88, "magnetic_order": "antiferromagnetic"}, "notes_on_the_results": {"notes": ["The plasma frequency is 3.09 eV in the ab plane and 0.91 along c, with a root mean square of 2.58. On their own k-mesh, these sums have 0.41 states per eV and atom at the Fermi level.", "The resistivity times λ is 18.0 × 10⁻¹⁶ Ω m² in the ab plane and 128 along c, with a harmonic mean of 25.2."]}, "run_times": {"this_property": ["r²SCAN single point with band energies, 5 runs (8 atoms, 1,024 k-points, spin-polarised): from 16 s (bands at 100 k-points) to 30 s (bands at 320 k-points) on 16 vCPUs (AMD EPYC), summing to 2.1 min.", "BoltzTraP2, band interpolation and Boltzmann transport, 3 runs (8 atoms, 8 bands): from 5 s (100 irreducible k-points) to 7 s (680 irreducible k-points) on 4 vCPUs (AMD EPYC), summing to 17 s.", "Together these used 36 vCPU-minutes."]}}